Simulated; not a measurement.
{"formula": "Sc3Hf2Co2", "space_group": "C2/m", "property": "electric field gradients and quadrupole couplings", "method": {"name": "r²SCAN", "program": "dft", "known_error": "In our tests on 74 crystals, none a known magnet or with a U, 83 quadrupole couplings lay typically 10% from the measured ones, but small ones can be far off, and in four salts with nearly degenerate d orbitals Fe's Mössbauer splittings were mostly 1.6 to 3 times too large."}, "notes": ["The gradients are for atoms at rest. Vzz is the tensor's principal value of largest size. A coupling is the size of eQVzz/h, for the isotope's tabulated quadrupole moment Q (Stone, IAEA, INDC(NDS)-0833, 2021). A site's number counts its element's sites in the structure's order.", "Spin–orbit coupling is left out, which can move the gradients at and beside Hf. In our tests it moved some heavy elements' by next to nothing, and Bi's in Bi₂Se₃ by over half.", "The gradients are those of the magnetic state, whose order, uneven filling of the orbitals or slight distortion can give a site a gradient or an asymmetry that the structure's symmetry forbids. Where it makes a site's atoms differ, the largest is given. An NQR line leaves out the hyperfine field of that order, which would split it.", "The remaining notes are on the crystal's structure and ground state.", "r²SCAN puts the magnetic metals Cr, Fe and Co too low in energy beside many of their compounds, so one that has been made can seem unstable, most of all where that element is among its competing phases.", "r²SCAN can give a metal moments that are too large, or that the real one lacks, and can choose the wrong order."], "caution": "Some of these results are doubtful; see the notes after them.", "values": {"sites": {"Sc1": {"Vzz_1e21_V_per_m2": -3.57, "asymmetry": 0.11, "Vzz_axis": "at 37° to its shortest bond (to Co)", "isotope": "45Sc", "quadrupole_coupling_size_MHz": 19.0, "highest_NQR_line_MHz": 4.06}, "Sc2": {"Vzz_1e21_V_per_m2": -2.1, "asymmetry": 0.4, "Vzz_axis": "at 52° to its shortest bond (to Co)", "isotope": "45Sc", "quadrupole_coupling_size_MHz": 11.2, "highest_NQR_line_MHz": 2.36}, "Hf": {"Vzz_1e21_V_per_m2": 6.44, "asymmetry": 0.79, "isotope": "177Hf", "quadrupole_coupling_size_MHz": 525, "highest_NQR_line_MHz": 105}, "Co": {"Vzz_1e21_V_per_m2": -6.72, "asymmetry": 0.62, "isotope": "59Co", "quadrupole_coupling_size_MHz": 68.2, "highest_NQR_line_MHz": 14.0}}}, "structure": {"cell": {"a": 11.067, "b": 3.223, "c": 8.36, "beta": 115.56}, "sites": [["Sc", "2a", 0, 0, 0], ["Sc", "4i", 0.1156, 0, 0.4353], ["Hf", "4i", 0.3338, 0, 0.1811], ["Co", "4i", 0.3187, 0, 0.7643]], "relaxed_in": "r²SCAN", "starting_structure": "a calculated one from the Alexandria database"}, "ground_state": {"method": "r²SCAN", "program": "dft", "energy_above_hull_meV_per_atom": 105, "magnetic_order": "antiferromagnetic"}, "notes_on_the_results": {"notes": ["At Hf and Co, a coarser mesh of k-points may change the gradient by up to a quarter, or by 0.04 × 10²¹ V/m² where it is small."]}, "run_times": {"this_property": ["r²SCAN single point with electric field gradients, 2 runs (14 atoms, spin-polarised): 2.3 min (405 k-points) and 5.1 min (720 k-points) on 16 vCPUs (AMD EPYC)."]}}